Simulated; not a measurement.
{"formula": "(H3O)2SnCl6·8H2O", "space_group": "P2_1/c", "property": "spin–orbit splittings at the band edges", "method": {"name": "r²SCAN with spin–orbit coupling", "program": "dft", "known_error": "In our tests on 11 semiconductors with no atom heavier than tellurium, r²SCAN's split-off energies were typically 5% under the measured ones (in Carrier and Wei, arXiv:cond-mat/0403409), while its gaps are usually too narrow, and its spin splittings have had only one test against measurement (Sakano et al., arXiv:1205.3005)."}, "notes": ["The bands, and so the gap, were made self-consistent with spin–orbit coupling, with no atom moved.", "The crystal has an inversion, which with time reversal keeps every level twofold, so no band's spins are split.", "Coordinates of k are in the reciprocal axes of the conventional cell.", "The remaining notes are on the crystal's structure and ground state.", "In a crystal of molecules, the gap in r²SCAN+rVV10 was typically 35 to 45% narrower than by G₀W₀ in our tests."], "values": {"r²SCAN_gap_without_the_coupling_eV": 3.74, "r²SCAN_gap_with_the_coupling_eV": 3.73, "valence_top_at": "zone-boundary point k = (0, 0.5, 0.5)", "conduction_bottom_at": "Γ", "valence_spin_splitting_meV": 0, "valence_spin_splitting_coefficient_α_eV_Å": 0, "conduction_spin_splitting_meV": 0, "conduction_spin_splitting_coefficient_α_eV_Å": 0}, "structure": {"cell": {"a": 8.912, "b": 7.047, "c": 16.001, "beta": 121.44}, "sites": [["Sn", "2a", 0, 0, 0], ["O", "4e", 0.1511, 0.0612, 0.3623], ["O", "4e", 0.1473, 0.1371, 0.7528], ["O", "4e", 0.4423, 0.5897, 0.902], ["O", "4e", 0.4408, 0.5738, 0.3432], ["O", "4e", 0.4837, 0.6445, 0.188], ["H", "4e", 0.044, 0.5147, 0.8196], ["H", "4e", 0.1406, 0.238, 0.7934], ["H", "4e", 0.1456, 0.0951, 0.4196], ["H", "4e", 0.1692, 0.2023, 0.7067], ["H", "4e", 0.324, 0.5428, 0.8892], ["H", "4e", 0.3333, 0.4946, 0.3163], ["H", "4e", 0.3705, 0.7047, 0.1466], ["H", "4e", 0.4338, 0.7257, 0.8779], ["H", "4e", 0.4836, 0.6067, 0.2471], ["H", "4e", 0.4783, 0.4996, 0.8636], ["H", "4e", 0.4643, 0.0039, 0.1022], ["Cl", "4e", 0.1535, 0.6196, 0.6668], ["Cl", "4e", 0.1644, 0.2008, 0.5593], ["Cl", "4e", 0.2314, 0.6299, 0.4761]], "relaxed_in": "r²SCAN+rVV10", "starting_structure": "a measured one from the Crystallography Open Database"}, "ground_state": {"method": "r²SCAN+rVV10", "program": "dft", "energy_above_hull_meV_per_atom": 0, "magnetic_order": "none"}, "notes_on_the_results": {"notes": ["Without the coupling, neither edge is a threefold level that lies clear of the other bands, so no split-off energy is given.", "The remaining notes are on the crystal's structure and ground state.", "Its volume ends 5% smaller than in the measured structure from which it began. The calculation leaves out thermal and zero-point expansion."]}, "run_times": {"this_property": ["r²SCAN single point (78 atoms, 12 k-points): 19 s on 4 vCPUs (AMD EPYC 9R45).", "r²SCAN single point (78 atoms, 48 k-points): 3 s on one H100 GPU.", "r²SCAN single point with band energies, 2 runs (78 atoms, 12 k-points): 3 s (bands at 16 k-points) and 3 s (bands at 59 k-points) on one H100 GPU.", "r²SCAN single point with band energies (78 atoms, 12 k-points, bands at 34 k-points): 16 s on 16 vCPUs (AMD EPYC).", "r²SCAN+SOC single point with band energies (78 atoms, 12 k-points, with a search for the band edges over many further k-points): 43 s on 16 vCPUs (Intel Xeon).", "Together these used 17 vCPU-minutes and 10 s of an H100."]}}